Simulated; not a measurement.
{"formula": "TiNb3Al4", "space_group": "Pmn2_1", "property": "plasma frequency and Fermi velocity", "method": {"name": "r²SCAN", "program": "The DFT code and BoltzTraP2 26.3.1", "known_error": "In our tests on 28 metals, its plasma frequencies missed the measured ones by 13% in the median and were mostly too high, most of all in the magnets Fe and FeSn, at 1.7 and 2.6 times the measured."}, "notes": ["BoltzTraP2 interpolated the bands from 900 irreducible k-points. The sums over the Fermi surface are at 300 K, without spin–orbit coupling. The plasma frequency is Drude's, unscreened. All electrons are taken to have one mean free path λ, which isn't calculated. Correlations that make electrons heavier are left out."], "values": {"plasma_frequency_eV": 2.1, "rms_fermi_velocity_1e5_m_per_s": 2.15, "resistivity_times_mean_free_path_1e-16_ohm_m2": 25.9, "lowest_plasma_frequency_eV": 1.67, "highest_plasma_frequency_eV": 2.48, "resistivity_times_mean_free_path_along_best_axis_1e-16_ohm_m2": 19.7, "resistivity_times_mean_free_path_along_worst_axis_1e-16_ohm_m2": 37.6}, "structure": {"cell": {"a": 9.044, "b": 5.756, "c": 5.095}, "sites": [["Ti", "2a", 0, 0.1145, 0], ["Nb", "2a", 0, 0.6286, 0.0965], ["Nb", "4b", 0.2177, 0.1202, 0.3874], ["Al", "2a", 0, 0.3969, 0.5784], ["Al", "2a", 0, 0.8419, 0.5922], ["Al", "4b", 0.2437, 0.3791, 0.892]], "relaxed_in": "r²SCAN", "starting_structure": "a calculated one from the Alexandria database"}, "ground_state": {"method": "r²SCAN", "program": "dft", "energy_above_hull_meV_per_atom": 102, "magnetic_order": "none"}, "notes_on_the_results": {"notes": ["The plasma frequency is 2.48 eV along c, 2.07 along a and 1.67 along b, with a root mean square of 2.10. On their own k-mesh, these sums have 0.60 states per eV and atom at the Fermi level.", "The resistivity times λ is 19.7 × 10⁻¹⁶ Ω m² along c, 25.9 along a and 37.6 along b, with a harmonic mean of 25.9."]}, "run_times": {"this_property": ["r²SCAN single point with band energies, 7 runs (16 atoms, 180 k-points): from 15 s (bands at 60 k-points) to 31 s (bands at 320 k-points) on 16 vCPUs (AMD EPYC), summing to 3.0 min.", "BoltzTraP2, band interpolation and Boltzmann transport, 4 runs (16 atoms, 8 bands): from 3 s (60 irreducible k-points) to 7 s (900 irreducible k-points) on 4 vCPUs (AMD EPYC), summing to 17 s.", "Together these used 49 vCPU-minutes."]}}